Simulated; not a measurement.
{"formula": "La2CrRh3As4", "space_group": "P-4m2", "property": "magnetocrystalline anisotropy and orbital moments", "method": {"name": "r²SCAN with spin–orbit coupling, in the projected form, by second variation, summed by tetrahedra", "program": "dft", "known_error": "On 20 ferromagnetic metals in our tests, given their measured structures and orders, it had the measured easy direction for 16 and the anisotropy constant within a factor of two for 10, but another order can reverse its sign. r²SCAN has no unique form for spins that can tilt. On 60 random magnets with small cells, in the DFT code but with smearing, older PAW data and coarser k-meshes, the spin–orbit part in its multicollinear form, which we trust less, differed from the projected form's by a median of 21%, and had the other sign for 6. In the projected form, second variation came within 10% of self-consistent runs for 56 of the 58 of those that had both."}, "notes": ["These values belong to the calculated collinear order, which may well not be the real one, and another order would have others.", "The anisotropy is for 0 K, and includes the dipolar energy. We haven't tested the orbital moments against measurements.", "An element's sites are numbered as they come in the structure.", "The remaining notes are on the crystal's structure and ground state.", "r²SCAN puts the magnetic metals Cr, Fe and Co too low in energy beside many of their compounds, so one that has been made can seem unstable, most of all where that element is among its competing phases.", "r²SCAN can give a metal moments that are too large, or that the real one lacks, and can choose the wrong order."], "caution": "The crystal's structure or ground state is in some doubt; see the notes after the results.", "values": {"anisotropy_constant_MJ_per_m3": 0.75, "anisotropy_energy_meV_per_magnetic_atom": 0.89, "easy_axis": "c", "direction_is_clear_of_the_k_point_error": true, "spin_magnetisation_T": 0.18, "orbital_moments_μB": {"spins along c": {"La": -0.006, "Cr": -0.011, "Rh1": 0.076, "Rh2": 0.002}, "spins along a": {"La": -0.002, "Cr": 0.002, "Rh1": 0.034, "Rh2": 0.001}}}, "structure": {"cell": {"a": 4.328, "c": 10.1}, "sites": [["La", "2g", 0, 0.5, 0.2599], ["Cr", "1a", 0, 0, 0], ["Rh", "1b", 0.5, 0.5, 0], ["Rh", "2g", 0, 0.5, 0.6138], ["As", "1c", 0.5, 0.5, 0.5], ["As", "1d", 0, 0, 0.5], ["As", "2g", 0, 0.5, 0.8612]], "relaxed_in": "r²SCAN", "starting_structure": "a calculated one from the Alexandria database"}, "ground_state": {"method": "r²SCAN", "program": "dft", "energy_above_hull_meV_per_atom": 24, "magnetic_order": "ferromagnetic", "kind_of_order_is_decided_in_this_method": false}, "notes_on_the_results": {"notes": ["Spin–orbit coupling is added to the collinear state by second variation. In r²SCAN the spin moments within atomic spheres are La 0.03, Cr 3.20, Rh1 −0.38, Rh2 −0.05, As3 −0.10 μB. The magnetic atoms are taken to be those of Cr.", "The easy axis is c. Spins at right angles to it, along a, cost 0.89 meV per magnetic atom more, so K = 0.75 MJ/m³, to within about 0.04 from the k-points and how they are summed.", "In meV per magnetic atom, the energy along a less that along c is made of +0.89 from spin–orbit coupling in second variation with smearing, +0.01 from removing the smearing and −0.01 from the dipolar fields between the atoms (without a sample's shape). Half the change in each element's spin–orbit energy is La +0.08, Cr +0.27, Rh +0.68, As −0.20. That splits what two elements cause together equally between them, and would add up to the first part if second order were exact.", "Orbital moments are means over a site's atoms, projected on orthogonalised (Löwdin) atomic orbitals, in second variation, and positive where parallel to the atom's spin.", "The anisotropy field 2|K|/M would be 10.3 T and the hardness 5.32, but no field, magnetic hardness or energy product is given as a value where μ₀M is under 0.2 T.", "The dipolar part is summed over the spin density of the run without spin–orbit coupling. It leaves out each atom's field on itself, taking an atom to be all the points that lie nearest to it.", "In its projected form, r²SCAN sees the spin density only along the direction that is being tested, so a tilt of the spins away from that direction has no exchange field.", "The finest k-mesh has 5,832 points. The directions' energies are summed on it by tetrahedra, which have no smearing but converge more slowly with the k-mesh. The density, the spin and orbital moments and the elements' shares have a Gaussian smearing of 0.1 eV. The PAW data and the cutoff, of 528 eV, are the defaults of the DFT code.", "The remaining notes are on the crystal's structure and ground state.", "The magnetic order is undecided, since the lowest states are too close to rank with confidence."]}, "run_times": {"this_property": ["r²SCAN single point (10 atoms, 216 k-points, spin-polarised): 47 s on 4 vCPUs (Intel Xeon).", "NumPy and SciPy, dipolar sum over the spin density: 7 s on 4 vCPUs (Intel Xeon).", "r²SCAN single point with force-theorem magnetic anisotropy, continued from the converged state, 2 runs (10 atoms, 216 k-points, spin-polarised): 6.4 min (1,728-point k-mesh for the non-self-consistent bands) and 18 min (5,832-point k-mesh for the non-self-consistent bands) on 4 vCPUs (Intel Xeon).", "Together these used 1.7 vCPU-hours."]}}